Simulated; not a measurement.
{"formula": "NbCrGe", "space_group": "Pnma", "property": "relaxed structure and formation energy", "method": {"name": "r²SCAN", "program": "dft", "known_error": "On magnetic metals in our tests, it missed measured formation enthalpies by 0.08 eV per atom and volumes by 2% on average. Its competing phases and elements may have used any of our builds. Put on one zero, their energies agreed within 0.13 meV per atom in nine of ten, but about one magnetic run in fifty ended in another state."}, "notes": ["The hull is built from a list of measured and predicted phases of these elements, in the same method. Most of those were relaxed by a learned potential and then loosely by DFT, which in a few left the potential's cell as it was.", "In our tests the cohesive energies of 22 transition metals missed by 0.4 eV per atom on average, and a compound carries its elements' errors in proportion.", "The states at the Fermi level are averaged over about 0.1 eV.", "The formation energy is relative to bcc Nb, antiferromagnetic bcc Cr and diamond Ge.", "r²SCAN puts the magnetic metals Cr, Fe and Co too low in energy beside many of their compounds, so one that has been made can seem unstable, most of all where that element is among its competing phases. In our tests, the formation energies of CoSb, Co₂P, Zr₂Co, HfCo₂, FeGe, FeSi and Cr₃Si lay about 0.1 to 0.2 eV per atom above measured ones, but those of Pt's alloys with Cr or Fe (CrPt₃, FePt, FePt₃ and Fe₃Pt) lay about as far below.", "r²SCAN can give a metal moments that are too large, or that the real one lacks, and can choose the wrong order.", "r²SCAN's large moments on Cr made several metals' volumes over 5% too large in our tests."], "values": {"formation_energy_eV_per_atom": -0.33, "energy_above_hull_meV_per_atom": 0, "cohesive_energy_eV_per_atom": 4.93, "band_gap_eV": 0.0, "states_at_fermi_level_per_eV_per_atom": 0.24, "unenhanced_sommerfeld_coefficient_mJ_per_K2_per_mol_of_atoms": 0.57, "density_g_per_cm3": 7.77, "volume_Å3_per_atom": 15.5, "magnetic_order": "antiferromagnetic", "kind_of_order_is_decided_in_this_method": true, "net_moment_μB_per_formula_unit": 0.0, "dimensions_of_bonding": 3, "is_polar": false, "nearest_neighbours_Å": {"Cr–Ge": 2.49, "Nb–Ge": 2.66}, "neighbours": {"Nb": "5 Ge (2 at 2.66, 2 at 2.74 and 1 at 2.78 Å), 6 Cr (2 at 2.96, 3 at 3.02 and 1 at 3.11 Å) and 4 Nb (2 at 3.31 and 2 at 3.41 Å)", "Cr": "4 Ge (2 at 2.49, 1 at 2.51 and 1 at 2.52 Å), 2 Cr at 2.70 Å and 6 Nb (2 at 2.96, 3 at 3.02 and 1 at 3.11 Å) [distorted cuboctahedron]", "Ge": "4 Cr (2 at 2.49, 1 at 2.51 and 1 at 2.52 Å) and 5 Nb (2 at 2.66, 2 at 2.74 and 1 at 2.78 Å)"}, "shortest_distances_of_other_pairs_Å": {"Ge–Ge": 3.66}, "lowest_mixture_of_other_formulas": [{"formula": "Nb4CrGe3", "space_group": "I4/mcm", "share_of_atoms": 0.533, "formation_energy_eV_per_atom": -0.468, "structure_is_from": "our own calculations"}, {"formula": "Cr", "share_of_atoms": 0.267}, {"formula": "NbGe2", "space_group": "P6_222", "share_of_atoms": 0.2, "formation_energy_eV_per_atom": -0.329, "structure_is_from": "the Materials Project"}], "energy_above_that_mixture_meV_per_atom": -15}, "structure": {"cell": {"a": 6.4, "b": 3.755, "c": 7.74}, "sites": [["Nb", "4c", 0.0358, 0.25, 0.1738], ["Cr", "4c", 0.1364, 0.25, 0.5553], ["Ge", "4c", 0.2551, 0.25, 0.8641]], "relaxed_in": "r²SCAN", "before_relaxation": {"source": "a calculated one from the Alexandria database", "space_group": "Pnma", "cell": {"a": 6.446, "b": 3.655, "c": 7.669}, "sites": [["Nb", "4c", 0.0455, 0.25, 0.1691], ["Cr", "4c", 0.114, 0.25, 0.5434], ["Ge", "4c", 0.2469, 0.25, 0.8544]]}}, "notes_on_the_results": {"notes": ["DFT reaches this structure both by itself and after a learned potential has taken the relaxation's first steps. No distortion of lower symmetry was looked for, except any that an order of spins or orbitals brings, so the crystal may be unstable against one.", "Another structure of this formula, one from the Materials Project in space group P-62m, lies 28 meV per atom above the crystal.", "It has no gap, as the valence and conduction bands overlap, by at least 0.41 eV."]}, "run_times": {"relaxation_and_ground_state": ["The learned potential PET-OMat, first guess at the structure, which DFT may not use (12 atoms): 12 s on 4 vCPUs (AMD EPYC).", "r²SCAN single point, 4 runs (12 atoms): from 10 s (270 k-points, light settings) to 27 s (60 k-points, spin-polarised) on 4 vCPUs (Intel Xeon), summing to 71 s.", "r²SCAN single point, 46 runs (spin-polarised): from 8 s (12 atoms, 288 k-points, light settings) to 70 s (24 atoms, 144 k-points, light settings) on 16 vCPUs, summing to 20 min.", "r²SCAN relaxation, 11 runs (spin-polarised): from 13 s (12 atoms, 200 k-points, 5 steps) to 68 s (24 atoms, 96 k-points, 9 steps) on 16 vCPUs, summing to 6.3 min.", "r²SCAN single point, 2 runs (12 atoms, spin-polarised, light settings): 25 s (240 k-points) and 33 s (216 k-points) on 16 vCPUs (Intel Xeon).", "r²SCAN single point with band energies, 4 runs (12 atoms, 480 k-points, spin-polarised): from 42 s (bands at 226 k-points) to 2.5 min (bands at 693 k-points) on 16 vCPUs, summing to 4.7 min.", "Together these used 8.6 vCPU-hours."]}}